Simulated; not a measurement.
{"formula": "V4GeC2Sb", "space_group": "P-6m2", "property": "optical response and colour of a metal", "method": {"name": "r²SCAN", "program": "dft", "known_error": "In our tests on 21 metals, its reflectance near 633 nm missed the measured one by 4 percentage points in the median, but by 19 to 28 in copper, TiN and AuAl₂, and in an earlier test by 38 in VN."}, "notes": ["The spectrum is that of independent particles, without local fields or spin–orbit coupling. The free electrons' damping isn't calculated, but taken as 0.1 eV. The transitions between bands are smeared by 0.1 eV, and their lifetimes, which would smooth peaks and dips, are left out.", "A reflectance is a flat surface's at normal incidence, and the colour is that of its mirror reflection in daylight. They and ε are means over polarisations. The film is free-standing and has that mean ε, and the sunlight is AM1.5G. The sphere is far smaller than the wavelength, and a value for a range is a mean over photon energy.", "These are the figures of the magnetic order that is given, and can change much with that order. The plasma energy and colour can be far off if the moments are false.", "The lowest plasmon is taken as the first energy at which ε₁ rises through zero with an ε₂ under 2, or under 5 if that zero is sharp. The strongest peak of energy loss can lie far higher. Over 8 eV ε₁ often grazes zero, so the plasmon can be many eV wide, and another zero could have counted. Its energy hasn't been tested against measurement.", "The remaining notes are on the crystal's structure and ground state.", "r²SCAN can give a metal moments that are too large, or that the real one lacks, and can choose the wrong order."], "caution": "The crystal's structure or ground state is in some doubt; see the notes after the results.", "values": {"unscreened_plasma_energy_of_free_electrons_eV": 3.74, "least_unscreened_plasma_energy_over_polarisations_eV": 3.31, "polarisation_of_plasmon_and_onset": "across c", "lowest_plasmon_eV": 17.57, "interband_onset_eV": null, "reflectance_percent": {"450 nm": 48, "550 nm": 52, "633 nm": 54, "650 nm": 54}, "permittivity_at_633_nm": {"ε1": -2.0, "ε2": 18}, "interband_ε2": {"0.5 eV": 68, "0.75 eV": 56, "1 eV": 56, "1.25 eV": 41, "1.5 eV": 26, "2 eV": 17, "3 eV": 13, "5 eV": 16}, "plasmonic_quality_−ε1/ε2_at_633_nm": 0.11, "colour_CIELAB": {"L*": 77, "a*": -1, "b*": 4, "C*": 5}, "sunlight_absorbed_by_an_opaque_piece_percent": 41, "daylight_through_a_10_nm_film_percent": 28, "width_of_hyperbolic_range_eV": 0.0, "absorption_of_a_small_sphere_in_water_um2_per_um3": {"400 to 700 nm": 16, "700 to 1350 nm": 4.7}, "mean_interband_ε2_from_800_to_2500_nm": 49}, "structure": {"cell": {"a": 3.091, "c": 12.264}, "sites": [["V", "2g", 0, 0, 0.321], ["V", "2h", "1/3", "2/3", 0.1556], ["Ge", "1a", 0, 0, 0], ["C", "2i", "2/3", "1/3", 0.2401], ["Sb", "1d", "1/3", "2/3", 0.5]], "relaxed_in": "r²SCAN", "starting_structure": "a calculated one from the Open Quantum Materials Database"}, "ground_state": {"method": "r²SCAN", "program": "dft", "energy_above_hull_meV_per_atom": 86, "magnetic_order": "ferromagnetic", "kind_of_order_is_decided_in_this_method": false}, "notes_on_the_results": {"notes": ["The free electrons' plasma energy is 3.74 eV (3.9 across c and 3.3 along c). The plasmon is given for light polarised across c, where the crystal conducts best. That polarisation's ε₁ first rises through zero at 0.64 eV, but with an ε₂ of 53 that is too damped to count as a plasmon. The lowest zero that is sharp, or has little loss, is the plasmon at 17.57 eV.", "Up to 8 eV, the mean ε₂ of the transitions between bands has a local peak of 16 at 5.1 eV. For light polarised across c, the ε₂ of the transitions between bands is already over 1 at 0.3 eV, the lowest energy that is looked at, so no onset is given. A clear window, in which it stays under 1 just above the plasmon, is looked for only where the plasmon lies under 5 eV.", "At 633 nm, by axis, ε is 2.8 + 16i across c and −12 + 22i along c. Depending on the polarisation, it reflects 47% across c and 67% along c, a contrast of 20 points.", "The absorption of a small sphere of it in water has no strong, clear peak between 0.5 and 5 eV. The sphere's plasmon needs ε₁ near −3.5 and a small ε₂.", "From 1.81 eV to 2.88 eV, ε₁ is negative for one polarisation and positive for another, and that is the widest of several such stretches. But to count as hyperbolic it has to be larger in size than ε₂ in both, and no such range is 0.05 eV wide. Within that stretch it comes nearest at 2.44 eV, where ε is 7.3 + 16i across c and −9.1 + 11i along c.", "The remaining notes are on the crystal's structure and ground state.", "The magnetic order is undecided, since the lowest states are too close to rank with confidence."]}, "run_times": {"this_property": ["r²SCAN single point with independent-particle optics (8 atoms, 1,024 k-points, 99 bands, k·p interpolation between the k-points, spin-polarised): 2.6 min on 4 vCPUs (AMD EPYC)."]}}